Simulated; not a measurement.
{"property": "formation energy and charge levels of a defect in a 2D semiconductor or insulator", "host": "monolayer SnSe₂ (1T)", "formula": "SnSe2", "defect": "an adatom of Sb", "symbol": "Sb_ad", "series": ["Adatoms on monolayer SnSe₂, with what is put in changing", "Monolayers with Sb as an adatom, with the host changing"], "method": "Plane-wave PAW DFT in our DFT code, on a free-standing monolayer that repeats only in its plane, with no symmetry and no vibrations. r²SCAN+rVV10 made 104 rough relaxations in a cell of 36 sites at one k-point, from different sites, remade bonds, random moves and net spins, and from the lowest neutral shapes among 120 relaxations in the learned potential PET-MAD and in another. r²SCAN+rVV10 relaxed the lowest few at each charge in the main cell of 108 sites at Γ, and HSE06, which has no dispersion here, relaxed the lowest few of those, and each charge's shape at the next. r²SCAN+rVV10 also tried HSE06's lowest. rev-vdW-DF2 relaxed only r²SCAN+rVV10's lowest, or failing that HSE06's. Each of these three functionals has its own lattice, which is held. Forces were brought under 0.025 eV/Å. The charges from −2 to +2 were tried. The screened hybrid is a single point on HSE06's structure. It is r²SCAN with a share of exact exchange that follows the sheet's calculated screening, from 10% at short range to 100% at long range. Spin–orbit coupling is only in the values that name it, which are single points with any moment along the normal. Each listed charge's lowest state in the main cell was tested by our DFT code's search for lower electronic states. A charged cell is corrected to a lone defect by our own form of the dielectric-slab correction (after Komsa and others, Phys. Rev. X 4, 031044), with r²SCAN+rVV10's static polarisabilities and the far atoms' potentials.", "lab_check_and_known_error": "This kind missed its lab check for levels, sites and ionisation energies, and passed it for the type of doping. The levels were measured by tunnelling in Mo and W dichalcogenides on substrates, while these sheets are free, and are themselves uncertain by 0.1 to 0.35 eV. With spin–orbit shifts added, HSE06's one-electron levels missed 21 measured depths by 0.30 eV on average (14% of the gap, against a mark of 10%), mostly by being shallower, and ordered 87% of clearly different pairs rightly. Its charge transition levels missed 12 by 0.29 eV (15%), the screened hybrid's by 0.27 (14%), and both ordered only 55% rightly. HSE06 had the measured type of doping in 24 of 26 cases, and the site, shape or spin in 10 of 14, some of them measured on thicker crystals, and two hosts' ionisation energies missed by 3% on average. Before doubtful measurements were set aside those were 25 of 29, 10 of 15 and, for three hosts, 6%. No formation energy was checked against a measurement. In r²SCAN+rVV10, and mostly in Mo and W dichalcogenides, a cell about twice as large moved formation energies and levels by 0.02 eV on average (under 1% of the mean energy or gap), though a shallow carrier's can move by 0.2. In that functional VASP repeated 49 formation energies to 0.02 eV on average (0.7% of their mean size), and 99 levels to under 0.01 eV (0.3% of the gap). In 59 cases from across this kind, a search with three times the starts found an HSE06 state that was over 0.1 eV lower (4% of a typical gap) at 10 of 195 charges, by up to 0.85 eV, though at none in a Mo or W dichalcogenide.", "definitions": "A defect counts as named while its guests stay near their sites and no other atom leaves its own by most of a bond. Other defects of the same atoms, such as swaps, weren't searched in full. Charge transition levels are thermodynamic, between the lowest shapes and spins found at each charge, and include the weakly screened energy of charging a sheet in vacuum. Of the band gaps, only the screened hybrid's and G₀W₀'s have that energy too, so a level just beyond another method's edge (a negative depth) can be inside a free sheet's gap. The screened hybrid's depths can be a few tenths of an eV too large, as its gap is mostly wider than G₀W₀'s and lacks spin–orbit coupling. A substrate or a dielectric would narrow the gap, and make donors and acceptors shallower. A carrier spreads over the cell if its mean weight on the outer half of the atoms is over 60% of that on all. A charge that is only such a carrier isn't counted, and a method that doesn't hold a charge has no value for its levels. A defect that is positive at mid-gap acts as a donor, and one that is negative as an acceptor, while a neutral one may still be a deep trap. There two charges are given where a level lies within 0.1 eV, and a neutral defect's spread carrier counts as given up. The screening length is 2π times the in-plane polarisability. One-electron levels are Kohn–Sham eigenvalues above that method's valence band, aligned by the far atoms with no charge correction. They're among the ten bands on either side of the last filled one, less those that spread over the cell. Without spin or spin–orbit coupling each holds two electrons. HSE06's solid reservoirs have r²SCAN+rVV10's cells, which are scaled to its own minimum unless they hold layers, chains or molecules. In a limit that is rich in one of the host's elements, the monolayer sets the other's, and no further compound is considered. A method in which the monolayer is unstable against its elements has no such limits. Heights count from the bent sheet, and nearest atoms are in Å from the defect's middle, with z along the normal. Moments are Hirshfeld's. A small v is a vacancy.", "notes": ["At the charge -2, r²SCAN+rVV10 didn't hold a further electron at the defect.", "The charge +3 wasn't tried, and may be stable too.", "In HSE06 the charge +2 is stable over less than 0.15 eV, which is within the method's error."], "host_values": {"lattice_constants_Å": {"HSE06": [3.823], "r²SCAN+rVV10": [3.815], "rev-vdW-DF2": [3.848]}, "bonds_in_HSE06_Å": {"Sn–Se": [2.7]}, "band_gap_eV": {"HSE06": 1.52, "screened hybrid": 2.36, "r²SCAN+rVV10": 1.1, "rev-vdW-DF2": 0.71, "r²SCAN+rVV10 with spin–orbit coupling": 1.08, "G₀W₀ from r²SCAN, on HSE06's structure": 2.19}, "valence_band_from_the_vacuum_eV": {"HSE06": -6.58, "screened hybrid": -7.05, "r²SCAN+rVV10": -6.34, "rev-vdW-DF2": -6.17, "r²SCAN+rVV10 with spin–orbit coupling": -6.29}, "static_screening_length_in_r²SCAN+rVV10_Å": 57.8, "carriers_trapped_by_the_perfect_sheet": {"about": "In the same cells and methods, the sheet with no defect was searched for a pair of holes or of electrons that traps itself, from joined atoms and broken bonds, and in HSE06 for a single carrier, from a few distortions. A positive depth means that they are lower trapped than in the band, and a negative one that the state is metastable. No barrier to trapping was calculated, and none of this was checked against a measurement.", "states": [{"carriers": "two holes", "structure_in_HSE06": "Of the host's atoms, these have drawn together: Se–Se from 3.82 to 2.39 Å. Of the host's atoms, these have drawn apart: Se–Sn from 2.70 to 3.85 Å (×2). The sheet bends by 0.2 Å across the cell.", "transition": "(+2/0)", "above_the_valence_band_eV": {"HSE06": -0.08, "screened hybrid": 0.24, "r²SCAN+rVV10": -0.44}}]}, "formation_energy_eV_per_formula_unit": {"HSE06": -1.22, "r²SCAN+rVV10": -1.11, "rev-vdW-DF2": -0.81}}, "formation_energy_when_neutral_eV": {"caution": "Some of these results are doubtful; see the notes after them.", "from solid Sb (R-3m)": {"HSE06": 1.02, "r²SCAN+rVV10": 1.0, "rev-vdW-DF2": 0.44}, "notes_on_the_results": {"caution": ["A carrier spreads over the cell, so this value depends on the cell's size. In r²SCAN+rVV10 it moves by +0.23 eV from Γ to the zone's boundary."]}}, "energy_released_as_the_free_neutral_atom_joins_the_sheet_eV": {"HSE06": 1.48, "r²SCAN+rVV10": 1.79, "rev-vdW-DF2": 2.49}, "charge_with_the_Fermi_level_at_mid_gap": {"HSE06": "+1", "screened hybrid": "+1", "r²SCAN+rVV10": "+1", "rev-vdW-DF2": "+1"}, "charges_stable_within_the_gap": {"HSE06": [2, 1, 0], "screened hybrid": [2, 1, 0]}, "charge_transition_levels": [{"transition": "(+2/+1)", "from_the_vacuum_eV": {"HSE06": -6.48, "screened hybrid": -6.6, "r²SCAN+rVV10": -6.48, "rev-vdW-DF2": -6.44, "r²SCAN+rVV10 with spin–orbit coupling": -6.47}, "above_the_valence_band_eV": {"HSE06": 0.1, "screened hybrid": 0.44, "r²SCAN+rVV10": -0.14, "rev-vdW-DF2": -0.26, "r²SCAN+rVV10 with spin–orbit coupling": -0.18}, "below_the_conduction_band_eV": {"HSE06": 1.42, "screened hybrid": 1.92, "r²SCAN+rVV10": 1.25, "rev-vdW-DF2": 0.98, "r²SCAN+rVV10 with spin–orbit coupling": 1.25}, "notes_on_the_results": {"caution": ["In HSE06 the perfect sheet's own level for trapped holes is deeper than this one or within 0.2 eV of it, so in this step the defect holds them little better, if at all."]}}, {"transition": "(+1/0)", "caution": "Some of these results are doubtful; see the notes after them.", "from_the_vacuum_eV": {"HSE06": -5.43, "screened hybrid": -5.45, "r²SCAN+rVV10": -5.57, "rev-vdW-DF2": -5.78, "r²SCAN+rVV10 with spin–orbit coupling": -5.56}, "above_the_valence_band_eV": {"HSE06": 1.15, "screened hybrid": 1.6, "r²SCAN+rVV10": 0.76, "rev-vdW-DF2": 0.39, "r²SCAN+rVV10 with spin–orbit coupling": 0.74}, "below_the_conduction_band_eV": {"HSE06": 0.37, "screened hybrid": 0.76, "r²SCAN+rVV10": 0.34, "rev-vdW-DF2": 0.32, "r²SCAN+rVV10 with spin–orbit coupling": 0.34}, "notes_on_the_results": {"caution": ["A carrier spreads over the cell, so this is a shallow, band-like level whose depth is mostly set by the cell's size, above all in the screened hybrid. In r²SCAN+rVV10 it moves by +0.16 eV from Γ to the zone's boundary."]}}, {"transition": "(0/-1)", "caution": "Some of these results are doubtful; see the notes after them.", "from_the_vacuum_eV": {"HSE06": -4.67, "screened hybrid": -4.65}, "above_the_valence_band_eV": {"HSE06": 1.9, "screened hybrid": 2.4}, "below_the_conduction_band_eV": {"HSE06": -0.38, "screened hybrid": -0.04}, "notes_on_the_results": {"caution": ["A carrier spreads over the cell at one of the two charges, so this value depends on the cell's size. At the charge -1 the carrier is lower when spread over the cell in HSE06, where a higher state that holds it is counted."]}}], "agreement_of_the_methods": "HSE06, r²SCAN+rVV10 and rev-vdW-DF2 agree on the sign of the formation energy from the elements, and span 0.58 eV, or 57% of the largest. HSE06, screened hybrid, r²SCAN+rVV10 and rev-vdW-DF2 agree on its charge at mid-gap. From the vacuum, the 4 functionals' (+2/+1) levels span 0.16 eV, or 11% of HSE06's gap. From the vacuum, the 4 functionals' (+1/0) levels span 0.35 eV, or 23% of HSE06's gap. From the vacuum, the 2 functionals' (0/-1) levels span 0.02 eV, or 1% of HSE06's gap.", "states": [{"charge": 2, "method": "HSE06", "net_spin_μB": 1, "structure": "One Sb lies 1.58 Å beyond the sheet's outer plane of atoms, in line with a site of Se on the sheet's far side along the normal, with 3 Se at 2.59 Å. Of the host's atoms, these have drawn apart: Se–Sn from 2.70 to 3.20 Å and Se–Sn from 2.70 to 3.22 Å (×2). The sheet bends by 0.2 Å across the cell.", "largest_moments_μB": ["Sn 0.05", "Sb 0.05"], "Bader_charges_e": ["Sb +1.05"], "one_electron_levels_in_the_gap_eV": {"HSE06": ["1.13: up, filled, 64% on Se, 32% on Sn", "1.31: down, empty, 65% on Se, 32% on Sn"], "r²SCAN+rVV10 with spin–orbit coupling": ["0.76: filled", "0.85: empty"]}, "charge_correction_eV": 2.4, "nearest_atoms": ["Sb 0.00 0.00 3.29", "Se -1.89 1.09 1.90", "Se 1.89 1.09 1.90", "Se 0.00 -2.18 1.89", "Sn 0.00 2.29 0.20", "Sn -1.98 -1.14 0.19", "Sn 1.98 -1.14 0.19"], "next_states_found": [{"higher_by_eV": {"HSE06": 0.45}, "net_spin_μB": 1, "structure": "One Sb lies 0.45 Å beyond the sheet's outer plane of atoms, in line with a site of Sn along the normal, with 3 Se at 2.64 Å and 1 Sn at 2.78 Å. Of the host's atoms, these have drawn apart: Se–Sn from 2.70 to 3.73 Å (×3)."}]}, {"charge": 1, "method": "HSE06", "net_spin_μB": 0, "structure": "One Sb lies 0.69 Å beyond the sheet's outer plane of atoms, in line with a site of Sn along the normal, with 3 Se at 2.74 Å and 1 Sn at 2.80 Å. Of the host's atoms, these have drawn apart: Se–Sn from 2.70 to 3.60 Å (×3).", "Bader_charges_e": ["Sb +0.78"], "one_electron_levels_in_the_gap_eV": {"HSE06": ["0.17: filled, 80% on Se, 12% on Sn, 8% on Sb"], "r²SCAN+rVV10 with spin–orbit coupling": ["0.08 (×2): filled"]}, "charge_correction_eV": 0.6, "nearest_atoms": ["Sb 0.00 0.00 2.34", "Se 2.34 -1.35 1.91", "Se -2.34 -1.36 1.90", "Se 0.00 2.71 1.90", "Sn 0.00 0.00 -0.46"], "next_states_found": [{"higher_by_eV": {"HSE06": 0.31}, "net_spin_μB": 0, "structure": "One Sb lies 1.53 Å beyond the sheet's outer plane of atoms, in line with a site of Se on the sheet's far side along the normal, with 3 Se at 2.59 Å."}, {"higher_by_eV": {"HSE06": 0.49}, "net_spin_μB": 2, "structure": "One Sb lies 1.56 Å beyond the sheet's outer plane of atoms, in line with a site of Se on the sheet's far side along the normal, with 3 Se at 2.58 (×2) and 2.60 Å. Of the host's atoms, these have drawn apart: Se–Sn from 2.70 to 3.16 Å, Se–Sn from 2.70 to 3.20 Å and Se–Sn from 2.70 to 3.22 Å. The sheet bends by 0.2 Å across the cell."}]}, {"charge": 0, "method": "HSE06", "net_spin_μB": 1, "structure": "One Sb lies 0.69 Å beyond the sheet's outer plane of atoms, in line with a site of Sn along the normal, with 3 Se at 2.73 (×2) and 2.76 Å and 1 Sn at 2.80 Å. Of the host's atoms, these have drawn apart: Se–Sn from 2.70 to 3.57 Å, Se–Sn from 2.70 to 3.60 Å and Se–Sn from 2.70 to 3.61 Å.", "Bader_charges_e": ["Sb +0.76"], "electrons_spread_over_the_cell": 1, "one_electron_levels_in_the_gap_eV": {"HSE06": ["0.18: up, filled, 80% on Se, 12% on Sn, 8% on Sb", "0.20: down, filled, 80% on Se, 12% on Sn, 8% on Sb"], "r²SCAN+rVV10 with spin–orbit coupling": ["0.09 (×2): filled"]}, "nearest_atoms": ["Sb 0.00 0.00 2.33", "Se -2.31 -1.38 1.91", "Se 0.04 2.70 1.91", "Se 2.36 -1.36 1.89", "Sn 0.03 -0.01 -0.46"], "next_states_found": [{"higher_by_eV": {"HSE06": 0.29}, "net_spin_μB": 1, "structure": "One Sb lies 1.55 Å beyond the sheet's outer plane of atoms, in line with a site of Se on the sheet's far side along the normal, with 3 Se at 2.56 (×2) and 2.69 Å. Of the host's atoms, these have drawn apart: Se–Sn from 2.70 to 3.17 Å (×2)."}, {"higher_by_eV": {"HSE06": 0.5}, "net_spin_μB": 3, "structure": "One Sb lies 1.54 Å beyond the sheet's outer plane of atoms, in line with a site of Se on the sheet's far side along the normal, with 3 Se at 2.58 Å. Of the host's atoms, these have drawn apart: Se–Sn from 2.70 to 3.16 Å, Se–Sn from 2.70 to 3.18 Å and Se–Sn from 2.70 to 3.19 Å."}]}, {"charge": -1, "method": "HSE06", "net_spin_μB": 0, "structure": "One Sb lies 1.54 Å beyond the sheet's outer plane of atoms, in line with a site of Se on the sheet's far side along the normal, with 3 Se at 2.55 (×2) and 2.72 Å. Of the host's atoms, these have drawn apart: Se–Sn from 2.70 to 3.16 Å.", "Bader_charges_e": ["Sb +0.82"], "one_electron_levels_in_the_gap_eV": {"HSE06": ["1.01: filled, 64% on Se, 30% on Sn, 6% on Sb", "1.11: filled, 65% on Se, 28% on Sn, 7% on Sb"]}, "charge_correction_eV": 0.47, "nearest_atoms": ["Sb 0.00 0.00 3.16", "Se -0.32 -2.16 1.84", "Se 1.71 1.36 1.84", "Se -2.05 1.18 1.82", "Sn 1.82 -1.05 0.00", "Sn -2.11 -1.04 0.11", "Sn -0.15 2.34 0.10"]}], "lowest_neutral_shapes_of_the_search": [{"method": "r²SCAN+rVV10, roughly, in the small cell", "above_the_lowest_eV": 0.0, "net_spin_μB": 1, "structure": "One Sb lies 0.69 Å beyond the sheet's outer plane of atoms, in line with a site of Sn along the normal, with 3 Se at 2.68, 2.73 and 2.79 Å and 1 Sn at 2.81 Å. Of the host's atoms, these have drawn apart: Se–Sn from 2.71 to 3.58 Å, Se–Sn from 2.71 to 3.64 Å and Se–Sn from 2.71 to 3.66 Å."}, {"method": "r²SCAN+rVV10, roughly, in the small cell", "above_the_lowest_eV": 0.15, "net_spin_μB": 1, "structure": "One Sb lies 1.64 Å beyond the sheet's outer plane of atoms, in line with a site of Se on the sheet's far side along the normal, with 3 Se at 2.52, 2.66 and 2.85 Å. Of the host's atoms, these have drawn apart: Se–Sn from 2.71 to 3.21 Å."}, {"method": "r²SCAN+rVV10, roughly, in the small cell", "above_the_lowest_eV": 0.32, "net_spin_μB": 1, "structure": "One Sb lies 1.52 Å beyond the sheet's outer plane of atoms, in line with a site of Sn along the normal, with 3 Se at 2.54, 2.67 and 2.69 Å. Of the host's atoms, these have drawn apart: Se–Sn from 2.71 to 3.25 Å."}, {"method": "r²SCAN+rVV10, roughly, in the small cell", "above_the_lowest_eV": 0.51, "net_spin_μB": 3, "structure": "One Sb lies 1.64 Å beyond the sheet's outer plane of atoms, in line with a site of Sn along the normal, with 3 Se at 2.61 and 2.67 (×2) Å."}], "run_times": ["r²SCAN+rVV10 single point in our DFT code (36 atoms): 18 s on 4 vCPUs (AMD EPYC).", "r²SCAN+rVV10 rough relaxations of the search, up to eight in turn, in our DFT code, 20 runs (37 atoms): 80 to 3,799 s each on 4 vCPUs (AMD EPYC, Intel Xeon).", "relaxations with a learned potential, and not DFT (37 atoms): 10 s on one shared H100.", "relaxations with the learned potential PET-MAD, and not DFT (37 atoms): 76 s on 16 vCPUs (Intel Xeon).", "r²SCAN+rVV10 single point in our DFT code, 5 runs (108 to 109 atoms): 45 to 116 s each on 16 vCPUs (AMD EPYC, Intel Xeon).", "r²SCAN+rVV10 relaxation in our DFT code, 22 runs (109 atoms): 106 to 868 s each on 16 vCPUs (AMD EPYC, AMD EPYC 9755, Intel Xeon).", "HSE06 single point in our DFT code (108 atoms): 14 s on one H200.", "HSE06 relaxation in our DFT code, 14 runs (109 atoms): 188 to 2,472 s each on 16 vCPUs (AMD EPYC, AMD EPYC 9755, Intel Xeon).", "HSE06 search for a lower electronic state in our DFT code, 4 runs (109 atoms): 35 to 47 s each on one H100.", "r²SCAN+rVV10 search for a lower electronic state in our DFT code, 3 runs (109 atoms): 298 to 588 s each on 16 vCPUs (Intel Xeon).", "screened hybrid single point in our DFT code (108 atoms): 36 s on one H200.", "screened hybrid single point with a search for a lower electronic state in our DFT code, 4 runs (109 atoms): 49 to 125 s each on one H100.", "rev-vdW-DF2 single point in our DFT code (108 atoms): 47 s on 16 vCPUs (AMD EPYC).", "rev-vdW-DF2 relaxation with a search for a lower electronic state in our DFT code, 4 runs (109 atoms): 73 to 762 s each on 16 vCPUs (AMD EPYC, Intel Xeon).", "r²SCAN+rVV10 spin–orbit single point in our DFT code (108 atoms): 14 s on one H200.", "r²SCAN+rVV10 spin–orbit single point with a search for a lower electronic state in our DFT code, 3 runs (109 atoms): 17 to 37 s each on one H100."]}